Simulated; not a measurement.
{"fragment": "AlI3", "formula": "AlI3", "covered_by": "Al*, 23 in the cell, or 15.7 a nm²", "face": "θ-CuAl₂(001)", "about": "Part of a network of reactions for the thermal atomic layer deposition of CuAl2 on itself. The slab was cut from the crystal at rev-vdW-DF2's lattice (a = 6.044, c = 4.870 Å), and is 7.1 Å thick, with its lowest 55% of atoms held and Al outermost. In rev-vdW-DF2 it had the lowest surface energy of 29 endings of 9 low-index faces that aren't polar, each in its smallest cell, at chemical potentials midway between those of the film's equilibria with its two neighbouring solids. In rev-vdW-DF2's tests of this slab with Cl, CO and an adatom, a finer k-mesh than the energies' moved an energy of adsorption by up to 0.07 eV (5.8%), a wider cell (where the site was the same) by 0.02 eV (1.8%), and more held layers by 0.10 eV (8.0%), where the percentages are of those energies' mean size. The film is taken to be this form of the crystal, though it may grow in another, or be amorphous.", "method": "Plane-wave PAW DFT in our DFT code. rev-vdW-DF2 made the structures and vibrations, from starts that learned potentials proposed, and r²SCAN+rVV10, optB88-vdW and RPBE are single points on those structures. optB88-vdW is close kin to rev-vdW-DF2, so their agreement shows little. RPBE has no dispersion, so it binds large fragments too weakly, to the slab and to each other. A star marks what is adsorbed. Energies are electronic, with no zero-point energy unless they say so. PET-MAD ran with D3 dispersion. The slab is Al64Cu24, with its lowest 48 atoms held, in a cell of 1.46 nm² by 27.5 Å, with a dipole correction. Its k-mesh is 3×3 for structures and 3×3 for energies, which are extrapolated from a Gaussian smearing of 0.2 eV. Each energy had a search for lower electronic states. rev-vdW-DF2's also tested for a magnet, and the other methods have spin only where it found one. In a bond or a structure the slab's atoms are marked (s) and the layer's (l), and z is from the slab's highest atom under the layer alone. Atoms count as bonded within 1.22 times the sum of their covalent radii plus 0.1 Å, and hollows of different stacking aren't told apart. Wavenumbers are with the slab held still, so by the reduced mass the stretch of a bond to one of its atoms is too low, by up to about half where that atom is much the lighter. The layer is held still too, so the stretch of a heavy atom's bond to one of its light atoms can be several times too low. The layer serves as the surface. Its atoms stay near their places in the lowest arrangement found in which all touch the slab, and none of the slab's moves by over about 1.8 Å. Each energy is taken against that layer alone. Whatever the equation names is added to the whole layer. Whether such a layer would form, or last at a process's temperature, isn't tested here.", "the_layer_alone_in_rev-vdW-DF2": {"copies_by_their_bonds": {"Al to 4 Al and 1 Cu": 7, "Al to 1 Al": 6, "Al to 2 Al": 5, "Al to 3 Al": 3, "no bond to the slab": 2}, "contacts_of_bonding_length_between_copies": {"Al–Al": 59}}, "known_errors": ["Against 9 binding energies of H, O and small molecules on Ru, Rh and Ir, derived from measurements, the mean absolute error was 0.33 eV (29% of the mean size) in rev-vdW-DF2, 0.49 (43%) in r²SCAN+rVV10, 0.33 (29%) in optB88-vdW and 0.29 (25%) in RPBE. In rev-vdW-DF2, all of them were too strong. RPBE's error is mostly that of NH₃ and two alkanes, which it binds too weakly or not at all. In rev-vdW-DF2, 7 differences between them of over 0.2 eV (0.61 on average) were 25% off, and 100% had the right sign. So rev-vdW-DF2 missed our pass mark (0.2 eV and 25%, with differences under 50% off and 85% right in sign). Trends between faces are barely tested. No measured case had a halogen, a precursor or a large ligand, or was on Mo or a compound.", "In all 26 whole reactions that were checked against tabulated enthalpies (of metal halides, carbonyls and RuO₄), all four methods put the way from the gaseous precursor to the film too far uphill, by a mean 1.6 to 1.9 eV a molecule (47% to 57% of the mean size). Their spread doesn't show this error, and how it's shared among the steps is unknown.", "That check is of clean faces. Among spectators only two values were checked, water's binding among O on Ru and CO's barrier to burning among O on Rh (with 0.44 of a layer, against the measured 0.5), and the mean absolute error was 0.18 eV (20% of the mean size) in rev-vdW-DF2, 0.33 (37%) in r²SCAN+rVV10, 0.18 (21%) in optB88-vdW and 0.27 (30%) in RPBE. These are too few for a pass.", "A lower arrangement may exist. A fragment that is no step's reactant has seldom had such a start.", "Of 161 random states and tops on covered faces, a search twice as long from another seed found one lower by over 0.1 eV for 29 (18%), by 1.12 eV at most, and only a higher one for 25. It found one for 1 of the 2 that had none.", "In 14 random cases with no spin in the narrower cells, VASP's r²SCAN+rVV10 gave the saddles' heights over their two ends within 0.008 eV of this program's on average (1.0% of their mean size), and 0.04 eV at worst."], "search": "The learned potential PET-MAD relaxed 112 starts, and then 64 changes to the lowest. The starts brought the free molecule down onto the layer, and as that could bond its centre to the surface, 48 more were docked. Another learned potential relaxed the lowest again, with more starts. DFT relaxed 5 of the proposed structures.", "reaction": "AlI3(g) → AlI3*", "its_energy_eV": {"covered": {"rev-vdW-DF2": -1.99, "r²SCAN+rVV10": -2.06, "optB88-vdW": -1.98, "RPBE": -0.99, "range": "1.07 eV, 61% of their mean size (0.08 eV without RPBE)", "signs": "agree"}, "clean": {"rev-vdW-DF2": -2.18, "r²SCAN+rVV10": -2.13, "optB88-vdW": -2.28, "RPBE": -1.3}}, "rise_from_the_clean_face_eV": {"rev-vdW-DF2": 0.19, "r²SCAN+rVV10": 0.08, "optB88-vdW": 0.29, "RPBE": 0.31, "range": "0.23 eV, 106% of their mean size (0.21 eV without RPBE)", "signs": "agree"}, "in_rev-vdW-DF2": {"bonded": "Al to 1 Al; I to 1 Al (×2)", "bonded_on_the_clean_face": "Al to 1 Al; I to 1 Al (×2)", "bonds_to_the_slab_Å": {"Al1–Al(l)": [2.58], "I2–Al(l)": [2.82], "I3–Al(l)": [2.85]}, "own_bonds_Å": {"Al1–I2": 2.72, "Al1–I3": 2.71, "Al1–I4": 2.55}, "bader_charge_e": -1.0, "bader_charges_e": {"Al1": 1.1, "I2": -0.71, "I3": -0.7, "I4": -0.69}, "work_function_eV": {"the_layer_alone": 4.32, "with_it": 4.64}, "wavenumbers_cm-1": "17 23 26 35 50 55 67 75 99 214 239 334", "structure_Å": "Al1 0.00 0.00 4.80; I2 0.30 -2.65 5.31; I3 -2.66 0.29 5.28; I4 1.28 1.32 6.56; Al(l) 0.36 0.35 2.27; Al(l) -0.45 -2.49 2.60; Al(l) -2.40 -0.50 2.56"}, "doubts": ["Some of these results are doubtful; see the notes after them."], "notes_on_the_results": {"doubts": ["In rev-vdW-DF2 1 of 5 starts of AlI3* didn't stay as they were. The lowest of those became AlI2* + I*, 0.10 eV below the given state, which may be short-lived.", "In rev-vdW-DF2 1 of 5 starts of AlI3* on the clean face didn't stay as they were. The lowest of those became AlI2* + I*, 0.08 eV above the given state, which may be short-lived."]}, "run_times": ["a search for a fragment's layers with the learned potential PET-MAD (116 atoms): 3,541 s on 16 vCPUs (AMD EPYC).", "anneals by molecular dynamics, and relaxations with a learned potential, and not DFT (111 atoms): 121 s on one shared H100.", "relaxations with a learned potential, and not DFT, 2 runs (111 to 115 atoms): 2 to 24 s each on one shared H100.", "rev-vdW-DF2 relaxation of a slab in our DFT code, 13 runs (111 to 115 atoms): 81 to 468 s each on 16 vCPUs (AMD EPYC, Intel Xeon).", "rev-vdW-DF2 single point on a slab in our DFT code, with a search for lower electronic states, 4 runs (111 to 115 atoms): 62 to 697 s each on 16 vCPUs (AMD EPYC, Intel Xeon).", "a search for a fragment's poses with the learned potential PET-MAD (115 atoms): 1,705 s on 16 vCPUs (Intel Xeon).", "r²SCAN+rVV10 single point on a slab in our DFT code, with a search for lower electronic states, 2 runs (111 to 115 atoms): 134 to 150 s each on 16 vCPUs (AMD EPYC).", "optB88-vdW single point on a slab in our DFT code, with a search for lower electronic states, 2 runs (111 to 115 atoms): 56 to 67 s each on 16 vCPUs (AMD EPYC).", "RPBE single point on a slab in our DFT code, with a search for lower electronic states, 2 runs (111 to 115 atoms): 63 to 89 s each on 16 vCPUs (AMD EPYC, Intel Xeon).", "rev-vdW-DF2 force constants of an adsorbate by finite differences in our DFT code (115 atoms): 647 s on 16 vCPUs (AMD EPYC)."]}